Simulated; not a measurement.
{"formula": "TlAc(SeO4)2", "space_group": "C2/m", "property": "band gap", "method": {"name": "HSE06, without phonons or spin–orbit coupling, but for the values that name the coupling", "program": "dft", "known_error": "In our tests on crystals other than halides to which it gave 4 to 6 eV, HSE06 missed 14 measured band gaps by 0.4 eV on average, nearly always too narrow, and 28 edges of absorption by as much, either way."}, "notes": ["The change that spin–orbit coupling makes to the gap is from HSE06 made self-consistent with it.", "Coordinates of k are in the reciprocal axes of the conventional cell."], "caution": "The crystal's structure or ground state is in some doubt; see the notes after the results.", "structure": {"cell": {"a": 8.369, "b": 5.805, "c": 9.059, "beta": 93.14}, "sites": [["Tl", "2a", 0, 0, 0], ["Ac", "2c", 0, 0, 0.5], ["Se", "4i", 0.4088, 0, 0.7333], ["O", "4i", 0.296, 0, 0.5748], ["O", "4i", 0.314, 0, 0.8837], ["O", "8j", -0.0206, 0.2664, 0.2775]], "relaxed_in": "r²SCAN", "starting_structure": "a calculated one from the Alexandria database"}, "values": {"band_gap_eV": 5.33, "gap_type": "indirect", "valence_top_at": "zone-boundary point k = (0.5, 0.5, −0.5)", "conduction_bottom_at": "zone-boundary point k = (0, 0, 0.5)", "least_direct_gap_eV": 5.42, "least_direct_gap_at": "zone-boundary point k = (0, 0, 0.5)", "band_gap_with_spin_orbit_eV": 5.28, "least_direct_gap_with_spin_orbit_eV": 5.37}, "ground_state": {"method": "r²SCAN", "program": "dft", "energy_above_hull_meV_per_atom": 35, "band_gap_eV": 4.49, "band_gap_with_spin_orbit_eV": 4.44, "magnetic_order": "none"}, "notes_on_the_results": {"notes": ["The remaining notes are on the crystal's structure and ground state.", "The crystal's relaxation moved far from the starting structure."]}, "run_times": {"this_property": ["HSE06 single point with band energies, 3 runs (12 atoms): from 8 s (18 k-points, bands at 2 k-points) to 44 s (30 k-points, bands at 5 k-points) on 16 vCPUs, summing to 61 s.", "HSE06+SOC single point with band energies (12 atoms, 18 k-points, bands at 2 k-points): 3.4 min on 32 vCPUs (AMD EPYC).", "Together these used 2.1 vCPU-hours."]}}